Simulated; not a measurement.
{"formula": "Sr2Bi2O2Se3", "space_group": "C2/m", "property": "vacancy", "of": {"defect": "Sr vacancy", "ends_as": "Bi on Sr's site beside a vacancy of Bi", "charge": 0}, "method": {"name": "r²SCAN supercell, relaxed in a fixed cell", "program": "dft", "known_error": "In 25 pure metals the vacancy's energy was 0.3 eV from the measured one on average and up to 1.1 eV off, and five vacancies other than O's in compounds with a gap were 0.2 to 1.1 eV too low; no alloy or metallic compound was checked, and of magnetic compounds only two oxides, whose O vacancies were 0.3 and 0.9 eV too high."}, "notes": ["It is in a supercell of 72 atoms that repeats every 12.6 Å.", "In the compound the chemical potential of Sr is at most its element's, and wherever it is lower, the vacancy costs less by as much.", "Only the neutral defect was calculated, though in a crystal with a gap a charged one may cost less.", "The values leave out spin–orbit coupling.", "The remaining notes are on the crystal's structure and ground state.", "Without spin–orbit coupling, the gap in r²SCAN of a compound of Pb, Bi or Po can be far wider than the real one, as it is in PbTe and Bi₂Te₃.", "With spin–orbit coupling a gap in r²SCAN is usually too narrow, so it needn't be nearer the real one than the gap without."], "caution": "Some of these results are doubtful; see the notes after them.", "structure": {"cell": {"a": 13.566, "b": 4.101, "c": 9.581, "beta": 123.17}, "sites": [["Sr", "4i", 0.1069, 0, 0.3977], ["Bi", "4i", 0.3086, 0, 0.8624], ["O", "4i", 0.3126, 0, 0.6479], ["Se", "2a", 0, 0, 0], ["Se", "4i", 0.3714, 0, 0.2858]], "relaxed_in": "r²SCAN", "starting_structure": "a measured one from the Crystallography Open Database"}, "values": {"formation_energy_with_its_atom_put_in_its_element_eV": 6.43, "the_same_with_no_atom_moved_eV": 7.8, "element_as": "fcc Sr (space group Fm-3m, ferromagnetic in r²SCAN, unlike the real metal; the moments lower that metal by about 8 meV per Sr atom)", "change_of_net_moment_muB": 0.0}, "ground_state": {"method": "r²SCAN", "program": "dft", "energy_above_hull_meV_per_atom": 0, "magnetic_order": "none"}, "notes_on_the_results": {"notes": ["Relaxing moves the nearest atoms: 3 O by 0.08 Å inwards on average. One Bi atom moves into the empty site and leaves its own, so the defect is an antisite beside a vacancy of Bi. The distances that shorten by 0.4 Å or more, to under 3.6 Å, are 2 Bi–O from 4.69 to 2.32 Å and 1 Bi–Se from 6.92 to 3.58 Å.", "The crystal's gap in r²SCAN is 1.48 eV, and the vacancy leaves 2.0 holes in the valence band or near it. Electrons or holes crowd the band of so small a cell, and an estimate of that, 0.19 eV, has been taken off the energy. Even so, the vacancy's energy can lie 0.5 eV from a lone one's.", "Many real oxides, nitrides and halides trap a hole on one or two anions beside a cation's vacancy, and a functional without exact exchange tends to spread it. So such a vacancy's empty levels may lie much deeper in the gap, and nothing here shows that it is a shallow acceptor.", "A learned potential (PET-OMat) gave DFT its first guess, and found no other low minimum by pushing the atoms around this vacancy. A further starting structure for DFT had a new bond between two of the vacancy's anions. That gave no clearly lower form. The potential also relaxed nearby atoms of other elements into the empty site. Only its lowest result was a further starting structure for DFT, with one Bi moved in from 3.7 Å away. That led to the lowest form. A form with the site still empty could persist behind a barrier, which wasn't calculated. Such a search can miss a still lower form. Also relaxed: the same site from its first guess, 0.51 eV higher (its largest move is O's 0.25 Å); the same site from a starting structure with bonded anions, 2.93 eV higher (its largest move is O's 1.17 Å and its shortest new contact is O–O at 1.47 Å). Part of that comparison is only on the relaxation's coarser k-points.", "The remaining notes are on the crystal's structure and ground state.", "The crystal's relaxation began in space group P2_1/c with 18 atoms in the primitive cell, and ended within 0.03 Å of the higher symmetry of space group C2/m."]}, "run_times": {"this_property": ["The learned potential PET-OMat, relaxations of a supercell with a vacancy (71 atoms, 1 defect position): 29 s on 16 vCPUs (AMD EPYC).", "r²SCAN relaxation in a fixed cell, 2 runs (71 atoms, 4 k-points): 33 s (5 steps) and 90 s (16 steps) on 16 vCPUs (AMD EPYC).", "r²SCAN single point, 6 runs (71 atoms): from 23 s (4 k-points) to 50 s (4 k-points, spin-polarised) on 16 vCPUs (AMD EPYC), summing to 3.9 min.", "r²SCAN single point, 2 runs (9 atoms): 12 s (32 k-points) and 20 s (96 k-points) on 4 vCPUs (AMD EPYC).", "r²SCAN relaxation in a fixed cell, 2 runs (4 k-points, 6 steps): 3.0 min (71 atoms) and 3.8 min (72 atoms) on 4 vCPUs (Intel Xeon).", "r²SCAN single point, 5 runs (71 atoms): from 4.8 min to 12 min (both of those: 4 k-points, spin-polarised) on 4 vCPUs (Intel Xeon), summing to 38 min.", "Together these used 4.8 vCPU-hours.", "Its runs, timed or not, include those on the perfect crystal, but not any shared ones behind its element's energy.", "Besides those, the learned potential PET-OMat, relaxations with an atom of another element moved into the empty site: 12 min on 16 vCPUs (AMD EPYC), for 64 vacancies at once."]}}